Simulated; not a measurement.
{"formula": "CaLa3Co2O8", "space_group": "Cm", "property": "piezoelectric response", "method": {"name": "r²SCAN+U (U = 2.3 eV on Co), from the Berry phases and stresses of strained cells, the Born charges and the vibrations at Γ, at 0 K, with those charges from Berry phases, and with the electronic permittivity in HSE06, in its magnetic order", "program": "dft", "known_error": "In our tests of r²SCAN on three crystals like wurtzite, d₃₃ was 2 to 20% from the measured one, and a soft crystal's coefficients, or those whose electrons' and atoms' parts largely cancel, can be much further off; none of those tests was on a magnet."}, "notes": ["Perturbation theory here doesn't take r²SCAN with spin, so the electronic permittivity, on which k² and g rest in part, is HSE06's. In our tests HSE06's electronic permittivity was 5% below the measured one in MnO, and 7 to 25% below PBEsol+U's in four oxides.", "The coefficients are the independent ones of one domain, in Voigt's notation, with x along a and y in the plane of a and b. e is for a held strain, and d for a free crystal. Both change sign in the inverted crystal.", "The remaining notes are on the crystal's structure and ground state.", "In our tests on oxides, the gap in r²SCAN with a U missed measured ones by 0.5 eV on average, and was about as often too wide as too narrow.", "r²SCAN+U can choose the wrong magnetic order, or give one to a crystal that really has none.", "With a U, an order of the d orbitals can distort a crystal far more than it really does."], "caution": "Some of these results are doubtful; see the notes after them.", "structure": {"cell": {"a": 12.599, "b": 5.347, "c": 5.493, "beta": 90.51}, "sites": [["Ca", "2a", 0, 0, 0], ["La", "2a", 0.2161, 0, 0.4985], ["La", "2a", 0.4979, 0, 0.4685], ["La", "2a", 0.7189, 0, 0.975], ["Co", "2a", 0.3629, 0, 0.9847], ["Co", "2a", 0.8639, 0, 0.4853], ["O", "2a", 0.0363, 0, 0.4276], ["O", "2a", 0.1846, 0, 0.9358], ["O", "2a", 0.5344, 0, 0.029], ["O", "2a", 0.6807, 0, 0.5301], ["O", "4b", 0.3464, 0.2541, 0.2421], ["O", "4b", 0.372, 0.2561, 0.7305]], "relaxed_in": "r²SCAN+U (U = 2.3 eV on Co)", "starting_structure": "a calculated one from the Materials Project"}, "values": {"largest_longitudinal_e_C_per_m2": 0.33, "largest_longitudinal_d_pC_per_N": 2.3, "largest_shear_d_pC_per_N": 3.3, "size_of_hydrostatic_d_pC_per_N": 1.5, "largest_longitudinal_g_mV_m_per_N": 12.3, "largest_thickness_coupling_k2_percent": 0.2, "largest_shear_thickness_coupling_k2_percent": 0.3, "largest_clamped_film_e31f_C_per_m2": 0.28, "largest_harvesting_figure_GPa": 0.41, "e_C_per_m2": {"e11": 0.33, "e12": -0.08, "e13": -0.01, "e15": 0.09, "e24": -0.14, "e26": 0.13, "e31": -0.18, "e32": -0.15, "e33": -0.25, "e35": 0.09}, "d_pC_per_N": {"d11": 2.2, "d12": -1.0, "d13": -1.0, "d15": 1.2, "d24": -2.0, "d26": 1.8, "d31": -0.1, "d32": -0.1, "d33": -1.3, "d35": 1.3}, "elastic_constants_GPa": {"C11": 240, "C12": 107, "C13": 112, "C22": 234, "C23": 91.3, "C33": 182, "C44": 74.3, "C55": 75.4, "C66": 74.7, "C15": 3.0, "C25": -1.2, "C35": 4.0, "C46": 1.8}}, "ground_state": {"method": "r²SCAN+U", "program": "dft", "energy_above_hull_meV_per_atom": 11, "magnetic_order": "antiferromagnetic"}, "notes_on_the_results": {"notes": ["The longitudinal e is largest in size along a, at +0.33 C/m². Of that, +0.08 comes from the electrons with the atoms held, and +0.25 from the atoms' shifts, to which the vibration at 246 cm⁻¹ (48% Ca, 35% La and 14% O, by kinetic energy) gives +0.21.", "A plate's most nearly longitudinal thickness vibration has a coupling k² of up to 0.2%, with the plate's normal along a. Along it, the static permittivity with the cell held is 21.2, and the stiffness against stretching is 240 GPa. A shear thickness vibration's k² is up to 0.3%, with the normal along (x, y, z) = (0.50, 0.00, 0.87). Its motion is along (x, y, z) = (0.78, 0.00, −0.62), with an e of 0.17 C/m² in size and a stiffness at zero field of 52.0 GPa. The static permittivity along that normal is 21.2.", "In a film that its substrate holds in the plane, the transverse coefficient e₃₁,f, which is the charge on its faces for a stretch in the plane, is up to 0.28 C/m² in size, with the film's normal along (x, y, z) = (0.86, 0.00, 0.51). With that normal, e₃₁,f is −0.28 C/m² for a stretch along (x, y, z) = (−0.51, 0.00, 0.86), against −0.24 for one across that. Of the −0.28, +0.01 comes from the electrons with the atoms held, and −0.29 from the atoms' shifts, to which the vibration at 167 cm⁻¹ (52% O, 25% La and 23% Co, by kinetic energy) gives −0.63. The harvesting figure e₃₁,f²/ε is up to 0.41 GPa, with the normal along (x, y, z) = (0.86, 0.00, 0.51), where the film's relative permittivity is 21.4.", "In size, the largest longitudinal d is 2.3 pC/N, along (x, y, z) = (0.99, 0.00, 0.15). The largest voltage coefficient g of a plate with electrodes on its faces, which is d over the free crystal's permittivity, both along its normal, is 12.3 mV m/N, along (x, y, z) = (0.99, 0.00, 0.14). The largest shear coefficient of any cut is 3.3 pC/N in size, with the field along (x, y, z) = (0.61, 0.00, 0.79), and the shear in a plane that contains the field. The hydrostatic coefficient, which is the polarisation that an equal pressure on all sides gives, is 1.5 pC/N in size.", "A run warned that its k-mesh is coarse for the Berry phase, since the states at two neighbouring points overlap by only 0.71. So e and the figures that follow from it may be off, by an amount that we haven't tested.", "For comparison, the crystal was relaxed again and calculated wholly in PBEsol, with a U of 3.32 eV on Co. Its volume there is 2.3% smaller. Its gap on the k-mesh is then 0.62 eV. That gives a largest longitudinal e of 0.41 C/m² and d of 2.7 pC/N. That relaxation, and any run in PBEsol with phonons or Berry phases, count in this record's times, but not in its values.", "The remaining notes are on the crystal's structure and ground state.", "The crystal's relaxation began in space group Amm2 with 14 atoms in the primitive cell, and didn't keep that symmetry."]}, "run_times": {"this_property": ["r²SCAN+U finite-difference Γ-point phonons with their ground state (28 atoms, 100 k-points, spin-polarised): 84 min on 16 vCPUs (Intel Xeon).", "r²SCAN+U single point with Berry-phase polarisation, 62 runs (28 atoms, spin-polarised): from 55 s to 5.9 min (both of those: 147 k-points) on 16 vCPUs, summing to 3.1 h.", "HSE06 single point (28 atoms, 24 k-points, spin-polarised): 13 min on 16 vCPUs (AMD EPYC).", "HSE06 DFPT permittivity and Born charges with their ground state (28 atoms, 24 k-points, further k-points of its own for the field's response, spin-polarised): 71 min on 32 vCPUs (Intel Xeon).", "PBEsol+U single point, 2 runs (28 atoms, 32 k-points, spin-polarised): 42 to 48 s each on 4 vCPUs (Intel Xeon).", "PBEsol+U single point, 2 runs (28 atoms, spin-polarised): 36 s (128 k-points) and 52 s (100 k-points) on 16 vCPUs.", "PBEsol+U search for the lowest filling of the orbitals (28 atoms, 8 k-points, spin-polarised, light settings): 3.3 min on 4 vCPUs (Intel Xeon).", "PBEsol+U relaxation (28 atoms, 60 k-points, spin-polarised, 7 steps): 85 s on 16 vCPUs (Intel Xeon).", "PBEsol+U single point with band energies, 2 runs (28 atoms, 100 k-points, spin-polarised): 54 s (bands at 39 k-points) and 4.2 min (bands at 126 k-points) on 16 vCPUs (Intel Xeon).", "PBEsol+U DFPT Γ-point phonons, permittivity and Born charges with their ground state (28 atoms, 100 k-points, 864-point k-mesh for the field's response in a reduced basis, spin-polarised): 3.8 h on 32 vCPUs (Intel Xeon).", "PBEsol+U single point with Berry-phase polarisation, 9 runs (28 atoms, 324 k-points, spin-polarised): 68 s to 4.3 min each on 16 vCPUs, summing to 20 min.", "Together these used 244 vCPU-hours."]}}